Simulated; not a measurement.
{"formula": "Cs2Hg3I8", "space_group": "Cm", "property": "relaxed structure and ground state", "method": {"name": "rVV10", "program": "VASP 6.6.1", "in_general": "The crystal is relaxed with density functional theory in VASP, a plane-wave PAW code, using rVV10, a nonlocal van der Waals functional, with spin. DFT starts from a learned potential's guess (PET-MAD or PET-OMat) where that lies near the starting structure, and from the starting structure too where the guess goes far. A few collinear magnetic orders are tried wherever a moment survives, and the relaxation keeps the starting symmetry unless such an order lowers it. All this is at 0 K, for perfectly ordered crystals, without zero-point energy, spin–orbit coupling or a Hubbard U. VASP gives the energies, forces and stresses, and our own optimiser moves the atoms and the cell, with the stress corrected for the finite cutoff.", "caveats": ["Spin–orbit coupling, which is left out, may narrow this gap. In our tests on 207 iodides, pooled over methods from PBE and r²SCAN to hybrids and G₀W₀, it took 0.2 eV off the gap in the median, and up to 0.5."]}, "structure": {"cell": {"a": 7.409, "b": 21.98, "c": 7.678, "beta": 110.6}, "sites": [["Cs", "4b", 0, 0.1308, 0], ["Hg", "2a", 0.2214, 0, 0.5513], ["Hg", "4b", 0.38, 0.1951, 0.6406], ["I", "2a", 0.3221, 0, 0.9363], ["I", "2a", 0.864, 0, 0.2669], ["I", "4b", 0.0135, 0.3064, 1.0288], ["I", "4b", 0.4557, 0.3124, 0.494], ["I", "4b", 0.4852, 0.0935, 0.465]], "relaxed_in": "rVV10", "starting_structure": "a calculated one from the Materials Project", "before_relaxation": {"space_group": "Cm", "cell": {"a": 7.494, "b": 22.362, "c": 7.89, "beta": 109.2}, "sites": [["Cs", "4b", 0, 0.1328, 0], ["Hg", "2a", 0.2146, 0, 0.5385], ["Hg", "4b", 0.3611, 0.1924, 0.6295], ["I", "2a", 0.3013, 0, 0.9017], ["I", "2a", 0.8767, 0, 0.2675], ["I", "4b", 0.0023, 0.3075, 0.9974], ["I", "4b", 0.451, 0.306, 0.4931], ["I", "4b", 0.4538, 0.0957, 0.4472]]}}, "values": {"volume_Å3_per_atom": 45.02, "density_g_per_cm3": 5.34, "formation_energy_eV_per_atom": -0.665, "band_gap_eV": 1.32, "least_direct_gap_eV": 1.32, "magnetic_order": "none"}, "notes_on_the_results": {"notes": ["Relaxed Cs₂Hg₃I₈: space group Cm, 13 atoms in the primitive cell, 45.02 Å³ per atom, 5.34 g/cm³", "Neighbours: Cs has 9 I at 3.86 to 4.59 Å. Hg1 has 4 I (2 at 2.78 and 2 at 3.07 Å) [HgI₄, with angles of 84, 106, 110 and 131°]. Hg2 has 4 I (1 at 2.79, 1 at 2.85 and 2 at 2.95 Å) [HgI₄ tetrahedron, angles 102 to 116°]. I1 and I2 have 1 Hg at 2.78 Å and 2 Cs at 3.86 to 3.88 Å. I3 has 1 Hg at 2.79 Å and 3 Cs (1 at 3.87, 1 at 3.94 and 1 at 3.98 Å). I4 and I5 have 2 Hg at 2.85 to 3.07 Å (97° apart) and 2 Cs at 3.98 to 4.59 Å.", "Formation energy: −0.665 eV per atom, from bcc Cs (space group Im-3m), bcc Hg (space group Im-3m; rVV10 puts this form 18 meV per atom lower than α-Hg) and solid I₂ (space group Cmce).", "Magnetism: no moments survive from a start with parallel spins.", "Band gap (rVV10): 1.32 eV, direct, at Γ. Spin–orbit coupling, which is left out, may narrow this gap. In our tests on 207 iodides, pooled over methods from PBE and r²SCAN to hybrids and G₀W₀, it took 0.2 eV off the gap in the median, and up to 0.5."]}, "run_times": {"this_calculation": ["VASP, rVV10 single point (13 atoms, 12 k-points, spin-polarised, light settings): 88 s on 16 vCPUs (Intel Xeon).", "The learned potential PET-OMat, finite-difference Hessian to precondition DFT's relaxation, 2 runs (13 atoms): 8 to 10 s each on 4 vCPUs (AMD EPYC).", "VASP, rVV10 relaxation, 2 runs (13 atoms): 8.2 min (40 k-points, 3 steps) and 9.6 min (12 k-points, 7 steps) on 16 vCPUs (AMD EPYC).", "VASP, rVV10 single point with band energies (13 atoms, 20 k-points, bands at 64 k-points): 6.2 min on 16 vCPUs (AMD EPYC).", "Together these used 6.8 vCPU-hours."]}}